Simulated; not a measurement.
{"property": "capture of carriers at a defect's level", "host": "diamond", "formula": "C", "space_group": "Fd-3m", "defect": "Be on a site of C next to Be on a site of C", "symbol": "Be_C–Be_C", "level": "(+1/0)", "series": ["Capture at the levels of Be_C–Be_C in diamond", "Capture at the (+1/0) level of Be_C in diamond, alone and with a neighbouring defect"], "method": "Every value is calculated by DFT, and not measured, in our plane-wave PAW DFT code. Each is under its method's name: the screened hybrid HSE06; DD-r²SCAN, which is r²SCAN with a share of 1/ε∞ = 0.173 of unscreened exact exchange; the middle-range hybrid HISS; or plain r²SCAN, whose gap is too narrow. The cell has 216 sites, on r²SCAN's lattice, with a shifted 2×2×2 k-mesh and smooth cutoffs centred on 390 eV (HSE06, DD-r²SCAN, HISS and r²SCAN). Each charge's start came from a search of many sites, shapes and spins in r²SCAN and HSE06, on an earlier build. HSE06 relaxed those starts. To find two states that a downhill path joins, one charge's structure is then given the other charge and relaxed. Each method relaxed both states at those spins, and followed each along the line through the minima, with closed shells kept unpolarised. Lower electronic states were searched for at both minima's structures, and not at the other points. The points take a looser SCF tolerance than the default, which moved a test's energy by under 0.2 meV. Where the carrier leaves its orbital on the defect, the difference of the two curves is extended as a straight line. Levels have Kumagai and Oba's correction (Phys. Rev. B 89, 195205), and count from that method's own band edges. Cross-sections follow Alkauskas, Yan and Van de Walle (Phys. Rev. B 90, 075202), on each method's anharmonic curves. All take HSE06's electron–phonon coupling with the bands within 26 meV of the edge, uncorrected for the cell's charge, and a point charge's Sommerfeld factor at HSE06's harmonic mean mass. That analysis is by our own code. There is no spin–orbit coupling, dispersion term, vibrational entropy or narrowing of the gap by vibrations.", "lab_check": {"result": "This kind missed most of the marks that were set before it was compared with measurements. Only its levels passed. The figures are HSE06's, mostly for Si, Ge and GaN, and no gate oxide or silicon nitride was checked.", "levels": "Passed in HSE06 and DD-r²SCAN, and missed in the other two. 55 of 57 were found, and missed by 0.13 eV on average (10% of the gap), and by up to 0.67. DD-r²SCAN's missed by 0.13, HISS's by 0.18 and r²SCAN's by 0.28. Differences within a host missed by 0.14 eV, which is 90% of their mean size, though those over 0.2 eV had the right sign in 93% of pairs. The only three in oxides (Ga₂O₃ and ZnO) were all about 0.4 eV too shallow (34 to 71% of their depth). HSE06's gaps of GaN and AlN are 8% too narrow, and the other hybrids' 5 to 16% too wide. Oxides' gaps may be further off.", "relaxation_energies": "Missed. 20 were too large by 0.17 eV on average (53% of the measured mean), as an offset and not a factor, and the other hybrids' were larger still. In GaN about 0.07 eV of that comes from how the measured ones are defined. Changes within a host were good to 28%, and those over 0.1 eV had the right sign in 96% of pairs. Ten phonon energies were 37% too low, largely as they leave out the ions beyond the cell.", "light": "Missed. All 16 energies were too low, by 0.45 eV on average (17%; DD-r²SCAN's missed by 12% and HISS's by 11%) and by up to 1.3 in ZnO, though changes over 0.2 eV within a host all had the right sign. Ten widths in GaN were within 11% on average, but their order was unreliable.", "cross_sections": "Missed badly. 30 of 44 got a value. The 16 that release under three times their relaxation energy were off by a median factor of 10, and by up to 10⁵. The other 14 were off by a median factor of about 6,000, and by up to 10¹⁰ or more, nearly all too low, as were all 7 at attractive centres.", "barriers": "Missed. The cross-sections' own had a value for only 11, which missed by 0.02 eV on average, or as much as their size. Of the 16 classical barriers on the curves, 8 were under 0.1 eV, and the rest were 0.12 to 2.3 eV. So a high barrier or a small cross-section here doesn't show that the real capture is slow."}, "known_error": "A random sample, of 69 levels of 25 defects, was repeated in HSE06 in a cell about twice as large, at one k-point. In gaps over 2 eV the levels moved by 0.3% of the gap on average, the relaxation energies by 1.5% of their mean and the barriers by 5% of theirs. In narrower gaps those were 1.3%, 7% and 27%, the last mostly in a few cases. Cross-sections typically moved under twofold, but at worst by over 10⁵ (in Ge). By the later, fuller set of those repeats, about one in nine distances between the minima, and one in seven Huang–Rhys factors, moved by 10% or more. Searching 26 crossings in all coordinates changed their barriers by about 20% of their mean, and lowered 5 by over 0.1 eV. In a small cell, VASP's HSE06 repeated 172 sums of the two relaxation energies to 0.3% of their mean in the wider gaps, and to 0.5% in the narrower. In one more it ended in another electronic state, and was 55% higher. A barrier that rests on an extended curve is rough. Searching 61 defects again, with three times the random moves, found a lower state at 7 of their 183 stable charges (4%).", "definitions": "Q is the mass-weighted distance along the straight line from the higher charge's minimum (x = 0) to the lower's (x = 1). A charge's relaxation energy is its energy at the other's structure above its own minimum. Its phonon energy is from the cell's curvature along Q about that minimum, and its Huang–Rhys factor counts the phonons in its relaxation. A barrier on the curves is the least classical energy at which the two states meet, with the carrier at its band's edge. Tunnelling or a crossing off the line can make a real activation energy far lower, and a repulsive centre's field adds to it. Marcus's is (released − λ)²/4λ, for the mean relaxation energy λ, where the two are within twofold. A capture is inverted if it releases more than the final charge's relaxation energy. Light's energies are vertical ones, between the level and that band's edge. They're given where they lie in the gap and both charges keep the carrier on the defect, and don't show that it glows. A width is at half height, for a Gaussian. It takes one vibration along the line for all those in the cell, and so is narrower than they would give wherever soft and stiff ones both take part. A cross-section is for direct capture by many phonons alone, into one final structure, and is the coefficient over √(3kT/m), with the density-of-states mass. It leaves out capture through excited or hydrogen-like states, other vibrations, Auger capture and light, so a real one can be far larger. The carrier is taken to be in its band, though many oxides trap holes by themselves. A host's atom between the sites, with an empty site beside it, has sometimes just swung aside by about 1 Å, with its bonds whole. A small v is a vacancy.", "notes_with_values_in_HSE06_unless_they_name_another_method": ["Some of these results are doubtful; see the notes after them."], "band_gap_eV": {"HSE06": 5.29, "DD-r²SCAN": 5.59, "HISS": 6.02, "r²SCAN": 4.36}, "level_above_valence_band_eV": {"HSE06": 0.19, "DD-r²SCAN": 0.25, "HISS": 0.28, "r²SCAN": -0.03}, "distance_between_the_minima_u½Å": {"HSE06": 0.82, "DD-r²SCAN": 0.77, "HISS": 0.96, "r²SCAN": 0.5}, "longest_move_of_an_atom_Å": {"HSE06": 0.21, "DD-r²SCAN": 0.2, "HISS": 0.25, "r²SCAN": 0.12}, "states": [{"charge": 1, "net_spin_μB": 1, "structure_in_HSE06": "One Be lies 0.60 Å from a 4-fold site of C, with 1 Be at 1.79 Å and 6 C at 1.89 to 2.15 Å. One Be lies 0.84 Å from a 4-fold site of C, with 6 C at 1.62 to 1.92 Å and 1 Be at 1.79 Å. Those two atoms are 1.79 Å apart.", "relaxation_energy_eV": {"HSE06": 0.19, "DD-r²SCAN": 0.17, "HISS": 0.27, "r²SCAN": 0.06}, "phonon_energy_meV": {"HSE06": 50, "DD-r²SCAN": 50, "HISS": 52, "r²SCAN": 46}, "Huang_Rhys_factor": {"HSE06": 3.8, "DD-r²SCAN": 3.4, "HISS": 5.2, "r²SCAN": 1.3}}, {"charge": 0, "net_spin_μB": 2, "structure_in_HSE06": "One Be lies 0.40 Å from a 4-fold site of C, with 6 C at 1.81 to 2.27 Å and 1 Be at 1.84 Å. One Be lies 0.69 Å from a 4-fold site of C, with 6 C at 1.60 to 2.01 Å and 1 Be at 1.84 Å. Those two atoms are 1.84 Å apart.", "relaxation_energy_eV": {"HSE06": 0.22, "DD-r²SCAN": 0.2, "HISS": 0.3, "r²SCAN": 0.08}, "phonon_energy_meV": {"HSE06": 54, "DD-r²SCAN": 55, "HISS": 55, "r²SCAN": 52}, "Huang_Rhys_factor": {"HSE06": 4.1, "DD-r²SCAN": 3.7, "HISS": 5.5, "r²SCAN": 1.6}}], "electron_capture": {"reaction": "Be_C–Be_C(+1) + e⁻ → Be_C–Be_C(0)", "centre": "attractive", "energy_released_eV": {"HSE06": 5.1, "DD-r²SCAN": 5.33, "HISS": 5.74, "r²SCAN": 4.39}, "barrier_on_the_curves_eV": {"HSE06": "over 2.5", "DD-r²SCAN": "over 2.5", "HISS": "over 2.5", "r²SCAN": "over 2.5"}, "Marcus's_barrier_eV": {"HSE06": "over 2.5", "DD-r²SCAN": "over 2.5", "HISS": "over 2.5", "r²SCAN": "over 2.5"}, "emitted_light_eV": {"HSE06": 4.88, "DD-r²SCAN": 5.13, "HISS": 5.44, "r²SCAN": 4.3}, "its_width_at_0_K_eV": {"HSE06": 0.25, "DD-r²SCAN": 0.25, "HISS": 0.29, "r²SCAN": 0.17}, "absorbed_light_that_frees_the_carrier_eV": {"HSE06": 5.29, "DD-r²SCAN": 5.5, "HISS": 6.01}, "doubts_on_the_cross_section": "In HSE06 the capture releases over three times its relaxation energy, where one vibration gives far too little, and other routes usually take over. An attractive centre often captures much faster through its hydrogen-like states.", "direct_multiphonon_cross_section_at_300_K_cm²": {"HSE06": "under 1e-24", "DD-r²SCAN": "under 1e-24", "HISS": "under 1e-24", "r²SCAN": "under 1e-24"}, "in_HSE06": {"coupling_eV_per_u½Å": 0.013, "coupling_taken_at": "Be_C–Be_C(0)", "Sommerfeld_factor_at_300_K": 17.0}}, "hole_capture": {"reaction": "Be_C–Be_C(0) + h⁺ → Be_C–Be_C(+1)", "centre": "neutral", "energy_released_eV": {"HSE06": 0.19, "DD-r²SCAN": 0.25, "HISS": 0.28, "r²SCAN": -0.03}, "barrier_rests_on_an_extended_curve_in": "DD-r²SCAN", "barrier_on_the_curves_eV": {"HSE06": 0.0, "DD-r²SCAN": 0.01, "HISS": 0.0, "r²SCAN": 0.04}, "Marcus's_barrier_eV": {"HSE06": 0.0, "DD-r²SCAN": 0.01, "HISS": 0.0, "r²SCAN": 0.04}, "emitted_light_eV": {"DD-r²SCAN": 0.08}, "absorbed_light_that_frees_the_carrier_eV": {"HSE06": 0.42, "DD-r²SCAN": 0.45, "HISS": 0.58, "r²SCAN": 0.05}, "direct_multiphonon_cross_section_at_300_K_cm²": {"HSE06": 4.8e-14, "DD-r²SCAN": 4.2e-14, "HISS": 5.5e-14}, "its_range_among_the_hybrids_in_decades": 0.1, "in_HSE06": {"coupling_eV_per_u½Å": 0.15, "coupling_taken_at": "Be_C–Be_C(+1)", "Sommerfeld_factor_at_300_K": 1.0, "coefficient_at_300_K_cm³_per_s": 7.2e-07, "cross_section_cm²": {"150 K": 7.3e-14, "450 K": 3.5e-14}, "its_activation_energy_near_300_K_eV": -0.02}}, "agreement_between_methods": {"the_level_lies": {"in the gap's lower half": "HSE06, DD-r²SCAN and HISS", "outside the gap": "r²SCAN"}, "the_lower_barrier_on_the_curves_is": {"the hole's": "HSE06, DD-r²SCAN, HISS and r²SCAN"}, "the_electron's_capture_is": {"inverted": "HSE06, DD-r²SCAN, HISS and r²SCAN"}, "the_hole's_capture_is": {"inverted": "HSE06, DD-r²SCAN and HISS", "not inverted": "r²SCAN"}, "range_of_λ_among_the_hybrids_as_percent_of_its_mean": 45}, "atoms_in_HSE06": {"orbital_that_takes_the_carrier": "By Löwdin's projections at x = 0.5 and one k-point, which can make like atoms differ, it has 30% on C9 (mostly p), 7% on C3 (mostly p), 5% on C5 (mostly p) and 5% on C4 (mostly p), and 15% on the half of the atoms that is furthest from the defect.", "bonds_and_near_distances_that_change_most_Å_from_+1_to_0": ["C3–Be1 2.058 → 2.270", "C9–Be1 1.995 → 1.808", "C7–Be2 1.915 → 2.013", "C6–Be2 1.915 → 2.013", "C8–Be2 1.922 → 2.013", "C5–Be1 1.888 → 1.808"], "columns": "atom | place at x = 0, in Å from the defect's middle | move to x = 1, in Å | moments at x = 0 and 1, in μB", "nearest_atoms": ["Be1 | 0.55 -0.50 0.50 | 0.06 -0.14 0.14 | 0.06 0.12", "Be2 | -0.55 0.50 -0.50 | 0.10 -0.08 0.08 | 0.01 0.03", "C1 | -0.96 -1.00 -0.94 | -0.01 0.00 0.00 | 0.03 0.06", "C2 | -0.96 0.94 1.00 | -0.01 0.00 0.00 | 0.03 0.06", "C3 | 0.97 0.93 -0.93 | 0.00 0.01 -0.01 | 0.00 0.06", "C4 | 1.76 -1.82 -0.10 | 0.01 0.01 0.00 | 0.26 0.29", "C5 | 1.76 0.10 1.82 | 0.01 0.00 -0.01 | 0.25 0.29", "C6 | -1.85 -0.01 -1.81 | 0.00 0.00 0.01 | 0.01 0.01", "C7 | -1.85 1.82 0.01 | 0.00 -0.01 0.00 | 0.01 0.01", "C8 | -0.03 1.80 -1.80 | 0.00 0.00 0.00 | 0.00 0.01", "C9 | -0.13 -1.82 1.82 | 0.00 0.01 -0.01 | -0.03 0.29", "C10 | -0.94 -0.86 2.66 | -0.02 -0.01 0.01 | 0.00 0.03"]}, "curves_in_HSE06": {"columns": "x | Q in u½Å | the cell's energy in eV above its own minimum, of Be_C–Be_C(+1) | of Be_C–Be_C(0). Brackets mark a point that the curve leaves out, as one charge's electrons are changing their state there or before it, and a dash one that wasn't obtained.", "points": ["-2.90 | -2.39 | 2.664 | 3.948", "-2.29 | -1.89 | 1.459 | 2.559", "-1.62 | -1.34 | 0.647 | 1.524", "-0.84 | -0.69 | 0.155 | 0.736", "0.00 | 0.00 | 0.000 | 0.223", "0.25 | 0.21 | 0.012 | 0.128", "0.50 | 0.41 | 0.049 | 0.058", "0.75 | 0.62 | 0.109 | 0.015", "1.00 | 0.82 | 0.191 | 0.000", "1.77 | 1.46 | (0.420) | 0.150", "2.54 | 2.09 | – | 0.609", "3.31 | 2.73 | – | 1.424", "4.06 | 3.34 | – | 2.637"]}, "host_crystal": {"primitive_cell_Å": ["0.0000 1.7799 -1.7799", "-1.7799 -1.7799 0.0000", "0.0000 1.7799 1.7799"], "supercell_matrix": [[-3, 0, 3], [-3, 0, -3], [-3, -6, -3]], "nearest_image_Å": 10.7, "means_over_directions_in_r²SCAN": {"optical_permittivity": 5.78, "static_permittivity": 5.78}, "masses_of_one_band_and_valley_in_HSE06": {"electron": {"density_of_states": 0.48, "harmonic_mean": 0.37}, "hole": {"density_of_states": 0.61, "harmonic_mean": 0.33}}}, "notes_on_the_results": {"notes_with_values_in_HSE06_unless_they_name_another_method": ["In r²SCAN the level lies outside the gap, so one of the two charges would give up its carrier to a band.", "In r²SCAN the carrier changes its orbital on the defect between the minima. The curves keep to one orbital, so barriers beyond that change are less sure."]}, "run_times": ["HSE06 relaxation and search for lower electronic states in our DFT code, 3 runs (216 atoms): 25 to 49 s each on one H100.", "HSE06 in our DFT code: both charges' relaxations, the points of both curves, and the searches for lower electronic states (216 atoms): 249 s on one H100.", "HSE06 relaxation of the perfect supercell, and band edges in the primitive cell, in our DFT code (216 atoms): 9 s on one H200.", "HSE06 electron–phonon couplings with the band edges in our DFT code (216 atoms): 118 s on one H100.", "DD-r²SCAN in our DFT code: both charges' relaxations, the points of both curves, and the searches for lower electronic states (216 atoms): 261 s on one H100.", "DD-r²SCAN relaxation of the perfect supercell, and band edges in the primitive cell, in our DFT code (216 atoms): 15 s on one H200.", "HISS in our DFT code: both charges' relaxations, the points of both curves, and the searches for lower electronic states (216 atoms): 326 s on one H100.", "HISS relaxation of the perfect supercell, and band edges in the primitive cell, in our DFT code (216 atoms): 27 s on one H200.", "r²SCAN in our DFT code: both charges' relaxations, the points of both curves, and the searches for lower electronic states (216 atoms): 1,452 s on 32 vCPUs (Intel Xeon 6975P-C).", "r²SCAN relaxation of the perfect supercell, and band edges in the primitive cell, in our DFT code (216 atoms): 27 s on 32 vCPUs (Intel Xeon)."]}